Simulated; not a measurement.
{"formula": "LiCa3OsO6", "space_group": "R-3c", "property": "relaxed structure and ground state", "method": {"name": "AM05", "program": "VASP 6.6.1", "in_general": "The crystal is relaxed with density functional theory in VASP, a plane-wave PAW code, using AM05, a GGA functional, with spin. DFT starts from a learned potential's guess (PET-MAD or PET-OMat) where that lies near the starting structure, and from the starting structure too where the guess goes far. A few collinear magnetic orders are tried wherever a moment survives, and the relaxation keeps the starting symmetry unless such an order lowers it. All this is at 0 K, for perfectly ordered crystals, without zero-point energy, spin–orbit coupling, a Hubbard U or long-range dispersion forces. VASP gives the energies, forces and stresses, and our own optimiser moves the atoms and the cell, with the stress corrected for the finite cutoff."}, "values": {"volume_Å3_per_atom": 11.92, "density_g_per_cm3": 5.24, "band_gap_eV": 0.63, "least_direct_gap_eV": 0.63, "magnetic_order": "antiferromagnetic", "net_spin_moment_μB_per_formula_unit": 0.0, "largest_atomic_spin_moment_μB": 1.15}, "structure": {"cell": {"a": 9.207, "c": 10.716}, "sites": [["Li", "6a", 0, 0, 0.25], ["Ca", "18e", 0.3546, 0, 0.25], ["Os", "6b", 0, 0, 0], ["O", "36f", 0.0276, 0.1845, 0.3934]], "relaxed_in": "AM05", "starting_structure": "a measured one from the Crystallography Open Database", "before_relaxation": {"space_group": "R-3c", "cell": {"a": 9.274, "c": 10.78}, "sites": [["Li", "6a", 0, 0, 0.25], ["Ca", "18e", 0.3543, 0, 0.25], ["Os", "6b", 0, 0, 0], ["O", "36f", 0.0277, 0.1835, 0.3943]]}}, "measured": ["Measured at 290 K: a = 9.274 Å and c = 10.780 Å (Shi et al., Journal of the American Chemical Society, 2010; COD 4102563). The relaxed volume is 2.0% smaller. In the measured cell, the relaxed fractional coordinates put every atom within 0.02 Å of its measured place."], "notes_on_the_results": {"notes": ["Relaxed LiCa₃OsO₆: space group R-3c, 22 atoms in the primitive cell, 11.92 Å³ per atom, 5.24 g/cm³", "Neighbours: Li has 6 O at 2.21 Å [distorted LiO₆ trigonal prism]. Ca has 8 O at 2.30 to 2.72 Å. Os has 6 O at 1.96 Å [OsO₆ octahedron]. O has 1 Os at 1.96 Å, 1 Li at 2.21 Å and 4 Ca at 2.30 to 2.72 Å. The shortest Li–Os distance is 2.68 Å, Ca–Os 3.11 Å, Li–Ca 3.26 Å and Ca–Ca 3.47 Å.", "Elemental O couldn't be calculated in AM05, so there is no formation energy.", "Magnetism: antiferromagnetic, with no net moment. Spins are opposed in all of the Os–Os pairs at 5.36 Å and in all at 5.61 Å. The spins form alternating (101) layers, 3.2 Å apart. The moments within atomic spheres, whose radii are about 0.4 of each atom's shortest bond and so grow with it, are Os ±1.15, O ±0.11 μB.", "This is the lowest state found from seven collinear starts. On the structure relaxed from parallel spins, rougher runs with fewer k-points give the states these energies in meV per Os, by the share of Os–Os pairs that are opposed: this order (all at 5.37 Å, all at 5.62 Å and none at 6.41 Å), −104; all at 5.37 Å, 1/3 at 5.62 Å and 2/3 at 6.41 Å, −74; half at 5.37 Å, half at 5.62 Å and all at 6.41 Å, −68; half at 5.37 Å, half at 5.62 Å and 1/3 at 6.41 Å, −60; parallel, 0. With each relaxed and with the full k-points, this state lies 105 meV per Os below parallel spins. The list leaves out further states, from −50 up. In the list, the state at 0 is a metal.", "Band gap (AM05): 0.63 eV, direct, at the zone-boundary point k = (0.5, 0, 0.5). Here k is in the reciprocal axes of the conventional cell."]}, "run_times": {"this_calculation": ["The learned potential PET-MAD, first guess at the structure, which DFT may not use (22 atoms): 15 s on 4 vCPUs (Intel Xeon).", "VASP, AM05 single point, 12 runs: from 26 s (22 atoms, 54 k-points, light settings) to 8.9 min (44 atoms, 32 k-points, spin-polarised, light settings) on 32 vCPUs, summing to 41 min.", "The learned potential PET-OMat, finite-difference Hessian to precondition DFT's relaxation, 2 runs (22 atoms): 12 to 14 s each on 4 vCPUs (AMD EPYC).", "VASP, AM05 relaxation, 2 runs (22 atoms, spin-polarised, 3 steps): 4.3 min (54 k-points) and 5.8 min (108 k-points) on 32 vCPUs (AMD EPYC).", "VASP, AM05 single point with band energies (22 atoms, 108 k-points, bands at 194 k-points, spin-polarised): 14 min on 32 vCPUs (AMD EPYC).", "Together these used 35 vCPU-hours."]}}